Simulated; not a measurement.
{"formula": "NpO2(IO3)2", "space_group": "P2_1/c", "property": "Bader charges", "method": {"name": "r²SCAN+rVV10, with Bader's analysis of the density", "program": "our DFT code", "known_error": "In our tests on over 100 crystals, our DFT code's and VASP's mean charges of an element differed by 0.01 e in the median, and by about 0.3 e at most, in perchlorates, where our DFT code's match a calculation with all the electrons."}, "notes": ["Sites are numbered by element in the order of the structure's list, and are given only where an element's atoms differ by 0.05 e or more.", "A Bader charge is not an oxidation state: in a salt it's usually smaller, and in an alloy it also counts how the atoms share the space.", "Our own script averages the atoms' charges, and gives any maximum of the density on a bond between two like atoms of a non-metal or metalloid to those atoms.", "The values leave out spin–orbit coupling.", "The remaining notes are on the crystal's structure and ground state.", "A partly filled 5f shell has several states in r²SCAN, and a calculation can end in one that is up to 0.1 eV per atom above the lowest, with another gap and another ranking of the magnetic orders.", "The ground state's moments on neptunium are the spins alone, without the orbital moments that spin–orbit coupling brings. The real moments on neptunium, and their order, may be quite different, or they may vanish.", "r²SCAN puts the filled 5f levels of neptunium too high and the empty ones too low, so the real gap may be much wider than r²SCAN's, as it was by 1.5 to 2 eV in our tests of three dioxides.", "The ground state's two gaps alone don't show whether spin–orbit coupling has inverted the bands.", "With spin–orbit coupling a gap in r²SCAN+rVV10 is usually too narrow, unless the bands are inverted, so it needn't be nearer the real one than the gap without.", "r²SCAN+rVV10 can choose the wrong magnetic order, or give one to a crystal that really has none."], "caution": "The crystal's structure or ground state is in some doubt; see the notes after the results.", "values": {"mean_charges_e": {"Np": 2.94, "I": 2.77, "O": -1.06}, "charges_of_unlike_sites_e": {"O1": -1.14, "O2": -0.87, "O3": -1.13, "O4": -1.1}, "mean_basin_volumes_Å3": {"Np": 14.0, "I": 16.8, "O": 15.3}}, "structure": {"cell": {"a": 4.183, "b": 16.757, "c": 5.51, "beta": 118.15}, "sites": [["Np", "2a", 0, 0, 0], ["I", "4e", 0.3971, 0.1632, 0.7288], ["O", "4e", 0.1629, 0.6321, 0.7388], ["O", "4e", 0.185, 0.052, 0.3153], ["O", "4e", 0.422, 0.0651, 0.8972], ["O", "4e", 0.4336, 0.7225, 0.4631]], "relaxed_in": "r²SCAN+rVV10", "starting_structure": "a guess, made by putting other elements into another crystal's structure, and relaxing or resizing it with learned potentials"}, "ground_state": {"method": "r²SCAN+rVV10", "program": "our DFT code", "energy_above_hull_meV_per_atom": 0, "magnetic_order": "ferromagnetic", "kind_of_order_is_decided_in_this_method": false}, "notes_on_the_results": {"notes": ["The remaining notes are on the crystal's structure and ground state.", "The magnetic order is undecided, since the lowest states are too close to rank with confidence.", "The gap depends on the order: in r²SCAN+rVV10 and on the same k-points, another state, with opposed spins and no net moment, has a gap that is 0.06 eV wider."]}, "run_times": {"this_property": ["Our DFT code, r²SCAN+rVV10 single point with Bader charges (22 atoms, 144 k-points, spin-polarised): 84 s on 16 vCPUs (AMD EPYC)."]}}